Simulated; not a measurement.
{"formula": "Sr2InAl3", "space_group": "Cm", "property": "Bader charges", "method": {"name": "r²SCAN, with Bader's analysis of the density", "program": "our DFT code", "known_error": "In our tests on over 100 crystals, our DFT code's and VASP's mean charges of an element differed by 0.01 e in the median, and by about 0.3 e at most, in perchlorates, where our DFT code's match a calculation with all the electrons."}, "notes": ["Sites are numbered by element in the order of the structure's list, and are given only where an element's atoms differ by 0.05 e or more.", "A Bader charge is not an oxidation state: in a salt it's usually smaller, and in an alloy it also counts how the atoms share the space.", "Our own script averages the atoms' charges, and gives any maximum of the density on a bond between two like atoms of a non-metal or metalloid to those atoms.", "Electrons between the atoms, as in an electride, count as an atom's unless the density has a maximum there."], "structure": {"cell": {"a": 11.321, "b": 4.865, "c": 7.996, "beta": 134.38}, "sites": [["Sr", "2a", 0, 0, 0], ["Sr", "2a", 0.0962, 0, 0.5968], ["In", "2a", 0.3888, 0, 0.5771], ["Al", "2a", 0.388, 0, 0.2001], ["Al", "2a", 0.7017, 0, 0.3827], ["Al", "2a", 0.7169, 0, 0.0422]], "relaxed_in": "r²SCAN", "starting_structure": "a calculated one from the Materials Project"}, "values": {"mean_charges_e": {"Sr": 1.28, "In": -1.21, "Al": -0.45}, "charges_of_unlike_sites_e": {"Al1": -0.55, "Al2": -0.33, "Al3": -0.47}, "mean_basin_volumes_Å3": {"Sr": 20.7, "In": 35.4, "Al": 26.8}}, "ground_state": {"method": "r²SCAN", "program": "our DFT code", "energy_above_hull_meV_per_atom": 9, "magnetic_order": "none"}, "run_times": {"this_property": ["Our DFT code, r²SCAN single point with Bader charges (6 atoms, 576 k-points): 31 s on 4 vCPUs (AMD EPYC)."]}}